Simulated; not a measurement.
{"formula": "Dy3NiGaS7", "space_group": "P6_3", "property": "lattice thermal conductivity", "of": {"temperature_K": 300}, "method": {"name": "the phonons' Boltzmann equation with three-phonon, four-phonon and isotope scattering but none by spins, and wave-like tunnelling between branches, on forces from r²SCAN", "program": "Our DFT code, phono3py 4.13 and FourPhonon 1.3, with our own scripts for the force constants", "known_error": "In our test of r²SCAN near 300 K on 44 crystals that are bonded in three dimensions, it lay typically 13% above single crystals' measured values and 50% above polycrystals', and one in ten was off by a factor of 2. None of those was a metal or a magnet, or held hydrogen."}, "notes": ["The crystal is taken as perfectly ordered, and any mixing of its elements on one kind of site, as in a solid solution, would usually lower the conductivity, and greatly if their masses differ widely.", "The conductivity is a mean over directions, for the perfect lattice as it is at 0 K, whether or not that survives to this temperature.", "The force constants were fitted to the forces in 58 randomly displaced supercells, with Born charges found by perturbation theory in our DFT code with PBEsol+U, on the crystal as relaxed in that, with a U of 6.2 eV on Ni.", "The forces are those of the antiferromagnetic state that was calculated, at 0 K. Heat that the spins carry is left out, and so is their scattering of phonons. That scattering would lower the lattice's part, above all where the spins are disordered. In our test at 300 K, MnF₂, MnO and MnTe, and NiO and Fe₂O₃ with a U, came out at 0.7 to 1.4 times their measured conductivities, but Cr₂O₃ at 3.4 times.", "The strongest bonds set the cubic forces' share, which says little of a loosely held atom.", "The carriers' medians are weighted by the heat that each mode carries, and that of the free path needn't be the product of the other two. These medians follow whichever modes still carry the heat, so more scattering can raise them.", "Branches are counted from the lowest at each wavevector.", "The phonons' mesh has 225 wavevectors, and a listed mode's share of the heat is that of all its equivalent wavevectors together. The modes nearest Γ also stand for the longer waves that the mesh misses, so their shares, and those of the lowest frequencies, depend on the mesh.", "Tunnelling between branches is in the conductivity, and is left out of the shares of the heat and of the medians.", "The 4f levels of Dy, which scatter phonons and hold heat in a real crystal, are left out.", "An element's sites are numbered in the order in which the structure lists them.", "The heat capacity and the diffusivity too are the vibrations' alone.", "Wavevectors q are in the reciprocal axes of the conventional cell.", "Our tests of these vibrations against measurement had no crystal with a partly filled 4f shell in the core.", "The remaining notes are on the crystal's structure and ground state.", "Dy is calculated as trivalent, with its 4f electrons held in the core, so their moment and levels are left out. Its PAW file is pslibrary's, regenerated with an added f projector that was set by agreement with VASP.", "r²SCAN can choose the wrong magnetic order, or give one to a crystal that really has none."], "caution": "The crystal's structure or ground state is in some doubt; see the notes after the results.", "values": {"conductivity_W_per_m_K": 1.7, "conductivity_by_axis_W_per_m_K": {"a": 1.4, "b": 1.4, "c": 2.5}, "isotopically_pure_conductivity_W_per_m_K": 1.8, "conductivity_in_100_nm_grains_W_per_m_K": 1.2, "conductivity_by_axis_within_one_100_nm_grain_W_per_m_K": {"a": 1.0, "b": 1.0, "c": 1.7}, "frequency_below_which_heat_is_carried_in_100_nm_grains_cm-1": {"50%": 43, "90%": 108}, "percent_of_heat_by_the_lowest_three_branches_in_100_nm_grains": 66, "lattice_thermal_diffusivity_mm2_per_s": 0.93, "isochoric_heat_capacity_MJ_per_m3_K": 1.87, "heat_carriers": {"median_free_path_nm": 37, "median_speed_km_per_s": 2.2, "median_lifetime_ps": 15, "percent_of_heat_capacity_that_carries_half_the_heat": 0.53}, "frequency_below_which_heat_is_carried_cm-1": {"50%": 35, "90%": 85}, "percent_of_heat_by_frequency_cm-1": {"0 to 40": 58, "40 to 60": 22, "60 to 80": 8, "80 to 100": 5, "100 to 120": 2, "120 to 140": 2, "over 140": 4}, "percent_of_heat_by_branch": {"1": 27, "2": 25, "3": 23, "4": 5, "5": 1, "6": 1, "7 to 72": 18}, "modes_that_carry_the_most_heat": [{"branch": 3, "at": "q = (0, 0, 1/9)", "equivalent_wavevectors": 2, "frequency_cm-1": 27, "speed_km_per_s": 4.4, "lifetime_ps": 70, "percent_of_heat": 9.8}, {"branch": 1, "at": "q = (1/5, 0, 1/9)", "equivalent_wavevectors": 12, "frequency_cm-1": 24, "speed_km_per_s": 2.2, "lifetime_ps": 33, "percent_of_heat": 7.5}, {"branch": 3, "at": "q = (1/5, 0, 0)", "equivalent_wavevectors": 6, "frequency_cm-1": 34, "speed_km_per_s": 3.5, "lifetime_ps": 18, "percent_of_heat": 6.0}, {"branch": 2, "at": "q = (1/5, 0, 0)", "equivalent_wavevectors": 6, "frequency_cm-1": 21, "speed_km_per_s": 2.5, "lifetime_ps": 30, "percent_of_heat": 5.7}, {"branch": 2, "at": "q = (1/5, 0, 1/9)", "equivalent_wavevectors": 12, "frequency_cm-1": 26, "speed_km_per_s": 2.4, "lifetime_ps": 20, "percent_of_heat": 5.4}, {"branch": 3, "at": "q = (1/5, 0, 1/9)", "equivalent_wavevectors": 12, "frequency_cm-1": 43, "speed_km_per_s": 3.1, "lifetime_ps": 12, "percent_of_heat": 5.3}, {"branch": 1, "at": "q = (1/5, 0, 0)", "equivalent_wavevectors": 6, "frequency_cm-1": 21, "speed_km_per_s": 2.4, "lifetime_ps": 28, "percent_of_heat": 4.8}, {"branch": 1, "at": "q = (1/5, 0, 2/9)", "equivalent_wavevectors": 12, "frequency_cm-1": 35, "speed_km_per_s": 2.3, "lifetime_ps": 18, "percent_of_heat": 3.2}], "heat_capacity_weighted_anharmonic_linewidth_percent_of_frequency": 2.1, "cubic_forces_at_classical_thermal_displacements_percent_of_harmonic": 18, "four_phonon_percent_of_heat_carrying_phonons_scattering": 5, "tunnelling_percent_of_conductivity": 11}, "structure": {"cell": {"a": 9.555, "c": 6.143}, "sites": [["Dy", "6c", 0.1564, 0.3763, 0], ["Ni", "2a", 0, 0, 0.3331], ["Ga", "2b", "1/3", "2/3", 0.4264], ["S", "2b", "1/3", "2/3", 0.7913], ["S", "6c", 0.0875, 0.5666, 0.2691], ["S", "6c", 0.1014, 0.2322, 0.5937]], "relaxed_in": "r²SCAN", "starting_structure": "a calculated one from the Materials Project"}, "ground_state": {"method": "r²SCAN", "program": "our DFT code", "energy_above_hull_meV_per_atom": 1, "magnetic_order_without_4f_moments": "antiferromagnetic"}, "notes_on_the_results": {"notes": ["The conductivity would be 5% higher without four-phonon scattering, and unchanged in the relaxation-time approximation.", "Our own correction for the longest sound waves, which phono3py's mesh samples poorly, gives 16% of the conductivity.", "The grains' walls are taken to scatter every phonon. The conductivity in grains includes 0.19 W/(m K) of tunnelling, which was calculated again with the walls' scattering added to the modes' widths. The values by axis within one grain include tunnelling.", "Tunnelling isn't calculated again for the mean values without four-phonon scattering and with one isotope of each element, but is held at 0.19 W/(m K).", "By the fitted force constants, the lowest optical mode at Γ is 46 cm⁻¹, moving the atoms mostly perpendicular to c, with 89% of its kinetic energy on Dy and 11% on S; and the lowest mode of the waves that double the cell, at M, is 40 cm⁻¹, moving the atoms mostly perpendicular to c, with 75% of its kinetic energy on Dy and 17% on S (11% on S2). Under 40 cm⁻¹ the fit can be off by tens of cm⁻¹, and can hide a weak instability. A mode can be low because its atoms are heavy, so these shares needn't show which atom is held most loosely.", "A separate calculation of its harmonic spectrum, by frozen waves, found no imaginary mode at its own wavevectors.", "The remaining notes are on the crystal's structure and ground state.", "Without a U, the gap in r²SCAN of a compound with moments on an open d shell can be several times too narrow."]}, "run_times": {"this_property": ["Drawing of randomly displaced supercells: 2 s on 4 vCPUs (AMD EPYC).", "Our DFT code, r²SCAN single point, 62 runs (spin-polarised): from 22 s (72 atoms, 3 k-points) to 3.9 min (120 atoms, 12 k-points) on 16 vCPUs (AMD EPYC), summing to 51 min.", "Our DFT code, PBEsol+U single point (24 atoms, 36 k-points, spin-polarised): 98 s on 4 vCPUs (AMD EPYC).", "Our DFT code, PBEsol+U single point (24 atoms, 96 k-points, spin-polarised): 28 s on 16 vCPUs (AMD EPYC).", "Our DFT code, PBEsol+U relaxation (24 atoms, 36 k-points, spin-polarised, 7 steps): 2.6 min on 16 vCPUs (AMD EPYC).", "Our DFT code, PBEsol+U single point with band energies, 3 runs (24 atoms, 96 k-points, spin-polarised): from 55 s (bands at 9 k-points) to 84 s (bands at 59 k-points) on 16 vCPUs (AMD EPYC), summing to 3.7 min.", "Our DFT code, PBEsol+U DFPT permittivity and Born charges with their ground state (24 atoms, 45 k-points, 288-point k-mesh for the field's response in a reduced basis, spin-polarised): 9.8 min on 32 vCPUs (Intel Xeon).", "phono3py and FourPhonon, phonon Boltzmann transport with three-phonon scattering and randomly sampled four-phonon processes, after a fit of force constants to given forces (24 atoms, 225 three-phonon q-points): 3.4 min on 16 vCPUs (AMD EPYC).", "Together these used 22 vCPU-hours."]}}